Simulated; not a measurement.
{"series": "Competing phases: rutile TiO₂ with 1 M for Ti and 1 N for O in 8 formula units, in the lowest arrangement found, stress-free", "what_changes": "M", "about": "These values are gathered from the members' own records, and the series may have further members that aren't given here. A pair of members is compared in the methods that have both. The methods disagree on it if two put it in opposite orders, each by more than any stated margin, and it's otherwise too close to tell if one is within that margin. Signs are counted likewise. A percentage is null where the mean size is within the margin. Agreement between methods doesn't show that they're right.", "quantities": [{"quantity": "the anatase phase's energy over the rutile one's, in meV per formula unit", "methods_and_checks": ["DFT in VASP at 0 K, in small ordered cells, from structures that the learned potential PET-MAD proposed. Each functional has its own relaxations, but for HSE06, which is on the r²SCAN+rVV10 structures. Of the checks against measurements that bear on such cells, r²SCAN+rVV10 passed none and missed 1, as the members' records say. A doped cell is one arrangement in one shape of cell, either of which can decide the sign of a change. Every method here puts undoped anatase, brookite and α-PbO₂-type TiO₂ below rutile, though all three are measured to lie above it."], "members": [{"member": "P", "r²SCAN+rVV10": -36.3, "PBEsol": -84.4, "LDA": -53.4, "HSE06": -119.8}, {"member": "Sb", "r²SCAN+rVV10": 39.0, "PBEsol": -23.6, "LDA": 5.7, "HSE06": -49.0}, {"member": "Ta", "r²SCAN+rVV10": -11.6, "PBEsol": -69.0, "LDA": -43.5, "HSE06": -100.6}, {"member": "V", "r²SCAN+rVV10": 3.9, "PBEsol": -50.8, "LDA": -25.7, "HSE06": -75.5}], "agreement": {"margin": 1.5, "all methods": {"on_each_member's_sign": {"agree": 2, "disagree": 2}, "on_each_pair's_order": {"agree": 6, "disagree": 0}}, "PBEsol against r²SCAN+rVV10": {"on_each_member's_sign": {"agree": 2, "disagree": 2}, "on_each_pair's_order": {"agree": 6, "disagree": 0}, "mean_difference": -55.7, "mean_absolute_difference_as_percent_of_the_mean_size": 245.4, "mean_absolute_difference_in_changes_between_members_as_percent_of_their_mean_size": 19.1}, "LDA against r²SCAN+rVV10": {"on_each_member's_sign": {"agree": 3, "disagree": 1}, "on_each_pair's_order": {"agree": 6, "disagree": 0}, "mean_difference": -28.0, "mean_absolute_difference_as_percent_of_the_mean_size": 123.2, "mean_absolute_difference_in_changes_between_members_as_percent_of_their_mean_size": 21.1}, "HSE06 against r²SCAN+rVV10": {"on_each_member's_sign": {"agree": 2, "disagree": 2}, "on_each_pair's_order": {"agree": 6, "disagree": 0}, "mean_difference": -85.0, "mean_absolute_difference_as_percent_of_the_mean_size": 374.3, "mean_absolute_difference_in_changes_between_members_as_percent_of_their_mean_size": 13.8}}}, {"quantity": "the α-PbO₂-type phase's energy over the rutile one's, in meV per formula unit", "methods_and_checks": ["DFT in VASP at 0 K, in small ordered cells, from structures that the learned potential PET-MAD proposed. Each functional has its own relaxations, but for HSE06, which is on the r²SCAN+rVV10 structures. Of the checks against measurements that bear on such cells, r²SCAN+rVV10 passed none and missed 1, as the members' records say. A doped cell is one arrangement in one shape of cell, either of which can decide the sign of a change. Every method here puts undoped anatase, brookite and α-PbO₂-type TiO₂ below rutile, though all three are measured to lie above it."], "members": [{"member": "P", "r²SCAN+rVV10": 24.4, "PBEsol": 31.7, "LDA": 12.6, "HSE06": 55.6}, {"member": "Sb", "r²SCAN+rVV10": -15.2, "PBEsol": -14.8, "LDA": -21.7, "HSE06": 4.4}, {"member": "Ta", "r²SCAN+rVV10": -24.4, "PBEsol": -20.0, "LDA": -28.5, "HSE06": -5.1}, {"member": "V", "r²SCAN+rVV10": -17.7, "PBEsol": -10.7, "LDA": -21.3, "HSE06": 9.7}], "agreement": {"margin": 1.5, "all methods": {"on_each_member's_sign": {"agree": 2, "disagree": 2}, "on_each_pair's_order": {"agree": 5, "disagree": 1}}, "PBEsol against r²SCAN+rVV10": {"on_each_member's_sign": {"agree": 4, "disagree": 0}, "on_each_pair's_order": {"agree": 5, "disagree": 1}, "mean_difference": 4.77, "mean_absolute_difference_as_percent_of_the_mean_size": 23.4, "mean_absolute_difference_in_changes_between_members_as_percent_of_their_mean_size": 15.6}, "LDA against r²SCAN+rVV10": {"on_each_member's_sign": {"agree": 4, "disagree": 0}, "on_each_pair's_order": {"agree": 5, "disagree": 0, "too_close_to_tell": 1}, "mean_difference": -6.5, "mean_absolute_difference_as_percent_of_the_mean_size": 31.8, "mean_absolute_difference_in_changes_between_members_as_percent_of_their_mean_size": 18.1}, "HSE06 against r²SCAN+rVV10": {"on_each_member's_sign": {"agree": 2, "disagree": 2}, "on_each_pair's_order": {"agree": 5, "disagree": 1}, "mean_difference": 24.4, "mean_absolute_difference_as_percent_of_the_mean_size": 119.3, "mean_absolute_difference_in_changes_between_members_as_percent_of_their_mean_size": 29.2}}}]}